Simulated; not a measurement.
{"formula": "Li4SnSb2", "space_group": "R-3m", "property": "refractive index and optical absorption", "method": {"name": "r²SCAN by independent particles, moved to HSE06's gap, without excitons, local fields, phonons or spin–orbit coupling", "program": "dft", "known_error": "In our tests on 54 crystals with direct gaps over 1.2 eV, it missed the refractive index measured below the gap by 3% on average, while Abbe numbers were about a quarter too high, and absorption near the edge was often only half the measured."}, "notes": ["Coordinates of k are in the reciprocal axes of the conventional cell.", "The remaining notes are on the crystal's structure and ground state.", "With spin–orbit coupling a gap in r²SCAN is usually too narrow, so it needn't be nearer the real one than the gap without."], "caution": "Some of these results are doubtful; see the notes after them.", "structure": {"cell": {"a": 4.776, "c": 23.496}, "sites": [["Li", "6c", 0, 0, 0.1305], ["Li", "6c", 0, 0, 0.3867], ["Sn", "3a", 0, 0, 0], ["Sb", "6c", 0, 0, 0.2513]], "relaxed_in": "r²SCAN", "starting_structure": "a calculated one from the Alexandria database"}, "values": {"refractive_index_at_long_wavelengths": 4.5, "electronic_permittivity": 20.2, "refractive_index_at_589_nm": 5.08, "refractive_index_at_589_nm_by_polarisation": {"across c": 5.0, "along c": 5.31}, "birefringence_at_long_wavelengths": 0.463, "birefringence_at_589_nm": 0.306, "abbe_number": null, "onset_of_direct_absorption_at_1_per_μm_eV": 1.15, "onset_above_band_gap_eV": 0.35, "onset_of_direct_absorption_at_10_per_μm_eV": 1.26, "direct_absorption_at_589_nm_per_μm": 72, "efficiency_of_an_ideal_solar_cell_0.5_μm_thick_by_direct_absorption_percent": 20.1}, "ground_state": {"method": "r²SCAN", "program": "dft", "energy_above_hull_meV_per_atom": 63, "magnetic_order": "none"}, "notes_on_the_results": {"notes": ["Every transition is moved up by 0.17 eV, which makes the least direct gap 1.15 eV, as in HSE06. The band gap in HSE06 is 0.80 eV, and without phonons nothing is absorbed between the two.", "The transition across r²SCAN's least direct gap, at a point near k = (0, 0.14, 0.46), is allowed: its Kane energy 2|p|²/m is 1.40 eV, as a mean over polarisations (1.6 across c and 1.0 along c).", "Up to 8 eV, the mean ε₂, smoothed by 0.1 eV, has peaks of 33 at 2.0 eV, 35 at 2.7 eV, 8.0 at 4.4 eV and 5.6 at 6.0 eV.", "Light of 589 nm lies above the direct gap, so the index there is the real part of a complex one, which we haven't tested and which can change fast with the wavelength. The mean index doesn't rise from 656 nm to 486, where it is 5.68 and 4.50, so it has no Abbe number.", "Sunlight (AM1.5G) offers 54.3 mA/cm² above the band gap of 0.80 eV, of which a film 500 nm thick on a mirror, with no reflection at its front, absorbs 42.5 by direct transitions. With only the radiative loss of a perfect absorber with that gap, a film's efficiency would be 20.1%.", "Spin–orbit coupling, which is left out, narrows the least direct gap by 0.19 eV, and may move the onsets by as much.", "The onsets share the error of HSE06's gap. In our tests on 27 semiconductors to which it gave under 1 eV, HSE06 missed the measured gap by 0.2 eV on average.", "The remaining notes are on the crystal's structure and ground state.", "Without spin–orbit coupling, a narrow gap in r²SCAN of a compound of Sb, Te, Hg or Tl can be too wide as well as too narrow."]}, "run_times": {"this_property": ["HSE06 single point with band energies (7 atoms, 108 k-points, bands at 9 k-points): 21 s on 16 vCPUs (Intel Xeon).", "r²SCAN single point with independent-particle optics (7 atoms, 242 k-points, 121-point k-mesh for the optics, 58 bands, k·p interpolation between the k-points): 35 s on 4 vCPUs (Intel Xeon).", "r²SCAN single point with independent-particle optics (7 atoms, 242 k-points, 1 k-point for the optics, 11 empty bands): 13 s on 4 vCPUs (Intel Xeon).", "Together these used 8.8 vCPU-minutes."]}}